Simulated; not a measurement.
{"formula": "Zr5Ru4Rh", "space_group": "P4/mmm", "property": "electric field gradients and quadrupole couplings", "method": {"name": "r²SCAN", "program": "dft", "known_error": "In our tests on 74 crystals, 83 quadrupole couplings of various elements lay typically 10% from the measured ones, and within 25% four times in five, though small ones can be far off."}, "notes": ["The gradients are for atoms at rest. Vzz is the tensor's principal value of largest size. A coupling is the size of eQVzz/h, for the isotope's tabulated quadrupole moment Q (Stone, IAEA, INDC(NDS)-0833, 2021). A site's number counts its element's sites in the structure's order."], "caution": "Some of these results are doubtful; see the notes after them.", "structure": {"cell": {"a": 3.269, "c": 16.249}, "sites": [["Zr", "1a", 0, 0, 0], ["Zr", "2g", 0, 0, 0.1999], ["Zr", "2g", 0, 0, 0.3994], ["Ru", "2h", 0.5, 0.5, 0.1002], ["Ru", "2h", 0.5, 0.5, 0.3008], ["Rh", "1d", 0.5, 0.5, 0.5]], "relaxed_in": "r²SCAN", "starting_structure": "a calculated one from the Alexandria database"}, "values": {"sites": {"Zr1": {"Vzz_1e21_V_per_m2": -0.1, "asymmetry": 0.0, "isotope": "91Zr", "quadrupole_coupling_size_MHz": 0.435, "highest_NQR_line_MHz": 0.131}, "Zr2": {"Vzz_1e21_V_per_m2": -0.13, "asymmetry": 0.0, "isotope": "91Zr", "quadrupole_coupling_size_MHz": 0.549, "highest_NQR_line_MHz": 0.165}, "Zr3": {"Vzz_1e21_V_per_m2": 1.4, "asymmetry": 0.0, "isotope": "91Zr", "quadrupole_coupling_size_MHz": 5.94, "highest_NQR_line_MHz": 1.78}, "Ru1": {"Vzz_1e21_V_per_m2": -0.23, "asymmetry": 0.0, "Vzz_axis": "along c", "isotope": "101Ru", "quadrupole_coupling_size_MHz": 2.55, "highest_NQR_line_MHz": 0.764}, "Ru2": {"Vzz_1e21_V_per_m2": 0.34, "asymmetry": 0.0, "Vzz_axis": "along c", "isotope": "101Ru", "quadrupole_coupling_size_MHz": 3.77, "highest_NQR_line_MHz": 1.13}, "Rh": {"Vzz_1e21_V_per_m2": -2.06, "asymmetry": 0.0}}}, "ground_state": {"method": "r²SCAN", "program": "dft", "energy_above_hull_meV_per_atom": 16, "magnetic_order": "none"}, "notes_on_the_results": {"notes": ["At Ru1, a coarser mesh of k-points changes the gradient by 12%.", "By Löwdin's projections, Ru1's d orbitals hold 7.43 electrons, and dxy + dx²−y² − (dxz + dyz)/2 − dz² is −0.01, with z along the axis of Vzz; Ru2's d orbitals hold 7.43 electrons, and dxy + dx²−y² − (dxz + dyz)/2 − dz² is 0.00, with z along the axis of Vzz. These counts move charge from anions to cations, so they compare only between sites with like neighbours, and to about 0.03 electron. A positive imbalance makes Vzz more positive, but uneven p orbitals, which aren't counted, often outweigh it.", "At Zr1, Zr2, Zr3 and Rh, a coarser mesh of k-points may change the gradient by up to a quarter, or by 0.04 × 10²¹ V/m² where it is small."]}, "run_times": {"this_property": ["r²SCAN single point with electric field gradients, 2 runs (10 atoms): 11 s (1,176 k-points) and 17 s (2,352 k-points) on 16 vCPUs (AMD EPYC).", "r²SCAN single point (10 atoms, 484 k-points): 21 s on 4 vCPUs (AMD EPYC).", "Together these used 8.9 vCPU-minutes."]}}